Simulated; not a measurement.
{"formula": "C33H33Fe3MoO3P3", "space_group": "R3", "property": "relaxed structure and formation energy", "method": {"name": "r²SCAN+rVV10", "program": "dft", "known_error": "On molecular and organic crystals with hydrogen in our tests, none with a Hubbard U, it put 14 formation energies 0.1 eV per atom below their measured enthalpies, and made volumes 5% too small, on average. Its competing phases and elements may have used any of our builds. Put on one zero, their energies agreed within 0.13 meV per atom in nine of ten, but about one magnetic run in fifty ended in another state."}, "notes": ["The hull is built from a list of measured and predicted phases of these elements, in the same method. Most of those were relaxed by a learned potential and then loosely by DFT, which in a few left the potential's cell as it was.", "In our tests the cohesive energies of 22 transition metals missed by 0.4 eV per atom on average, and a compound carries its elements' errors in proportion.", "The formation energy leaves out zero-point energy, which matters with so much hydrogen.", "The cohesive energy is relative to free atoms, and not to free molecules.", "An organic compound can lie far above the hull and still keep, since its bonds change only over high barriers.", "The groups are judged by their atoms' distances, and leave out bonds to metals.", "A label such as H1 counts that element's sites, in the structure's order.", "Our list of phases has no other structure of this formula, so none was compared.", "In a crystal of molecules, the gap in r²SCAN+rVV10 was typically 35 to 45% narrower than by G₀W₀ in our tests."], "structure": {"cell": {"a": 19.377, "c": 6.851}, "sites": [["Mo", "3a", 0, 0, 0.0054], ["Fe", "9b", 0.0441, 0.5227, 0.6486], ["H", "9b", 0.0055, 0.9183, 0.5763], ["H", "9b", 0.0089, 0.7208, 0.1342], ["H", "9b", 0.0433, 0.8671, 0.2549], ["H", "9b", 0.0451, 0.2461, 0.3097], ["H", "9b", 0.0531, 0.6197, 0.334], ["H", "9b", 0.0554, 0.3485, 0.8038], ["H", "9b", 0.1358, 0.402, 0.2144], ["H", "9b", 0.1432, 0.4651, 0.5303], ["H", "9b", 0.148, 0.7203, 0.1048], ["H", "9b", 0.174, 0.1288, 0.7836], ["H", "9b", 0.2074, 0.4045, 0.6903], ["C", "9b", 0.0201, 0.4371, 0.4458], ["C", "9b", 0.0353, 0.5992, 0.8371], ["C", "9b", 0.0482, 0.2295, 0.811], ["C", "9b", 0.0574, 0.4972, 0.9298], ["C", "9b", 0.0556, 0.5672, 0.3755], ["C", "9b", 0.0855, 0.8467, 0.2356], ["C", "9b", 0.0915, 0.0244, 0.1749], ["C", "9b", 0.1004, 0.8934, 0.7663], ["C", "9b", 0.1407, 0.7688, 0.1569], ["C", "9b", 0.1545, 0.3581, 0.2146], ["C", "9b", 0.1639, 0.3429, 0.7173], ["P", "9b", 0.0153, 0.9071, 0.7775], ["O", "9b", 0.1446, 0.0419, 0.2813]], "relaxed_in": "r²SCAN+rVV10", "before_relaxation": {"source": "a measured one from the Crystallography Open Database", "space_group": "R3", "cell": {"a": 19.608, "c": 6.976}, "sites": [["Mo", "3a", 0, 0, 0], ["Fe", "9b", 0.0457, 0.5228, 0.6483], ["H", "9b", 0.004, 0.917, 0.5953], ["H", "9b", 0.0185, 0.7267, 0.1389], ["H", "9b", 0.0478, 0.8622, 0.2549], ["H", "9b", 0.0539, 0.2494, 0.3036], ["H", "9b", 0.0541, 0.6112, 0.3398], ["H", "9b", 0.055, 0.3384, 0.7957], ["H", "9b", 0.1365, 0.3937, 0.2182], ["H", "9b", 0.1419, 0.4699, 0.5206], ["H", "9b", 0.149, 0.729, 0.1146], ["H", "9b", 0.1659, 0.1274, 0.8023], ["H", "9b", 0.1957, 0.3923, 0.687], ["C", "9b", 0.0246, 0.4387, 0.4457], ["C", "9b", 0.0344, 0.5977, 0.8348], ["C", "9b", 0.0468, 0.2263, 0.8116], ["C", "9b", 0.0581, 0.4984, 0.9273], ["C", "9b", 0.0578, 0.5665, 0.3769], ["C", "9b", 0.0855, 0.8461, 0.2335], ["C", "9b", 0.0902, 0.0244, 0.17], ["C", "9b", 0.1, 0.8946, 0.7688], ["C", "9b", 0.142, 0.7714, 0.1552], ["C", "9b", 0.1532, 0.3559, 0.2128], ["C", "9b", 0.1595, 0.3389, 0.7178], ["P", "9b", 0.0147, 0.9068, 0.7815], ["O", "9b", 0.1417, 0.0416, 0.2762]]}}, "values": {"formation_energy_eV_per_atom": -0.048, "energy_above_hull_meV_per_atom": 258, "cohesive_energy_eV_per_atom": 4.94, "band_gap_eV": 3.03, "gap_is_direct": false, "least_direct_gap_eV": 3.04, "density_g_per_cm3": 1.86, "volume_Å3_per_atom": 9.77, "magnetic_order": "none", "covalent_groups_of_non_metals_per_formula_unit": {"C5H6P": 3, "C5H5": 3, "CO": 3}, "dimensions_of_bonding": 0, "is_polar": true, "nearest_neighbours_Å": {"H–C": 1.08, "C–O": 1.16, "C–C": 1.42, "H–P": 1.42, "Mo–C": 1.97, "Fe–C": 2.02}, "neighbours": {"Mo": "3 C at 1.97 Å and 3 P at 2.51 Å [MoC₃P₃ octahedron, angles 85 to 97°]", "Fe": "10 C (2 at 2.02, 5 at 2.03 and 3 at 2.04 Å)", "H1 and H10": "1 P at 1.42 Å", "H2, H3, H4, H5, H6, H7, H8, H9 and H11": "1 C at 1.08 Å", "C1, C2, C3, C4, C5, C6, C9, C10 and C11": "1 H at 1.08 Å, 2 C at 1.42 to 1.44 Å (C–C–C 108°) and 1 Fe at 2.02 to 2.04 Å", "C7": "1 O at 1.16 Å and 1 Mo at 1.97 Å (O–C–Mo 176°)", "C8": "2 C at 1.44 Å (108° apart), 1 P at 1.80 Å and 1 Fe at 2.02 Å", "P": "2 H at 1.42 Å (96° apart), 1 C at 1.80 Å and 1 Mo at 2.51 Å (C–P–Mo 125°)", "O": "1 C at 1.16 Å"}, "lowest_mixture_of_other_formulas": [{"formula": "CH4", "space_group": "I-43m", "share_of_atoms": 0.543, "formation_energy_eV_per_atom": -0.258, "structure_is_from": "the Materials Project"}, {"formula": "C", "share_of_atoms": 0.326}, {"formula": "Fe2O(PO4)", "space_group": "I4_1/amd", "share_of_atoms": 0.063, "formation_energy_eV_per_atom": -2.036, "structure_is_from": "the Materials Project"}, {"formula": "FeP", "space_group": "Pnma", "share_of_atoms": 0.032, "formation_energy_eV_per_atom": -0.48, "structure_is_from": "the Materials Project"}, {"formula": "MoP", "space_group": "P-6m2", "share_of_atoms": 0.026, "formation_energy_eV_per_atom": -0.726, "structure_is_from": "the Materials Project"}, {"formula": "Fe3P", "space_group": "I-4", "share_of_atoms": 0.011, "formation_energy_eV_per_atom": -0.28, "structure_is_from": "the Materials Project"}], "energy_above_that_mixture_meV_per_atom": 258}, "measured": ["Measured at 130 K: a = 19.608 Å and c = 6.976 Å (Pritzwald-Stegmann et al., Dalton transactions, 2016; COD 7037128). The relaxed volume is 4.1% smaller. In the measured cell, the relaxed fractional coordinates put every atom but H within 0.09 Å of its measured place, and every H within 0.24 Å. A measured place of H is often rough, above all where it was found with X-rays, which hardly see H and put it too near the atom that it is bonded to."], "notes_on_the_results": {"notes": ["DFT reaches this structure both by itself and after a learned potential has taken the relaxation's first steps. No distortion of lower symmetry was looked for, except any that an order of spins or orbitals brings, so the crystal may be unstable against one.", "The strongest bonds, judged by their lengths, form separate MoFe₃H₃₃C₃₃P₃O₃ groups, and the shortest contact between those is H–H at 2.29 Å. Between atoms other than H it is C–O at 3.25 Å.", "The formation energy is relative to bcc Mo, ferromagnetic bcc Fe, H₂ molecules, graphite, black P (measured enthalpies usually start from red P or else from white P, which lies higher) and O₂ molecules.", "No moments survive from a start with parallel spins.", "The band gap is indirect, from a point near k = (0.12, 0.01, 0.09) to a point near k = (0, 0, 0.48). The least direct gap lies at the zone-boundary point k = (0.5, 0, 0.5). Here k is in the reciprocal axes of the conventional cell."]}, "run_times": {"relaxation_and_ground_state": ["The learned potential PET-OMat, first guess at the structure, which DFT may not use (76 atoms): 43 s on 4 vCPUs (AMD EPYC).", "r²SCAN+rVV10 single point, 2 runs (76 atoms, spin-polarised): 13 s (16 k-points) and 23 s (3×3×3 k-mesh) on 16 vCPUs (AMD EPYC).", "r²SCAN+rVV10 relaxation, 4 runs (76 atoms): from 17 s (16 k-points, 2 steps) to 46 s (3×3×3 k-mesh, 12 steps) on 16 vCPUs, summing to 1.9 min.", "r²SCAN+rVV10 single point with band energies, 2 runs (76 atoms, 16 k-points): 25 s (bands at 38 k-points) and 46 s (bands at 34 k-points) on 16 vCPUs.", "Together these used 62 vCPU-minutes."]}}